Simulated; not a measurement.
{"formula": "C14H14BrNO4", "space_group": "P2_1", "property": "relaxed structure and formation energy", "method": {"name": "r²SCAN+rVV10", "program": "dft", "known_error": "On molecular and organic crystals with hydrogen in our tests, none with a Hubbard U, it put 14 formation energies 0.1 eV per atom below their measured enthalpies, and made volumes 5% too small, on average. Its competing phases and elements may have used any of our builds. Put on one zero, their energies agreed within 0.13 meV per atom in nine of ten, but about one magnetic run in fifty ended in another state."}, "notes": ["DFT took every step of the relaxation. No distortion of lower symmetry was looked for, except any that an order of spins or orbitals brings, so the crystal may be unstable against one.", "The hull is built from a list of measured and predicted phases of these elements, in the same method. Most of those were relaxed by a learned potential and then loosely by DFT, which in a few left the potential's cell as it was.", "The formation energy leaves out zero-point energy, which matters with so much hydrogen.", "The cohesive energy is relative to free atoms, and not to free molecules.", "An organic compound can lie far above the hull and still keep, since its bonds change only over high barriers.", "The groups are judged by their atoms' distances, and leave out bonds to metals.", "A label such as C1 counts that element's sites, in the structure's order.", "The formation energy is relative to graphite, H₂ molecules, O₂ molecules, N₂ molecules and solid Br₂.", "Our list of phases has no other structure of this formula, so none was compared.", "In a crystal of molecules, the gap in r²SCAN+rVV10 was typically 35 to 45% narrower than by G₀W₀ in our tests."], "values": {"formation_energy_eV_per_atom": -0.174, "energy_above_hull_meV_per_atom": 328, "cohesive_energy_eV_per_atom": 4.83, "band_gap_eV": 2.41, "gap_is_direct": true, "least_direct_gap_eV": 2.41, "density_g_per_cm3": 1.68, "volume_Å3_per_atom": 9.92, "magnetic_order": "none", "covalent_groups_of_non_metals_per_formula_unit": {"C14H14BrNO4": 1}, "dimensions_of_bonding": 0, "is_polar": true, "nearest_neighbours_Å": {"C–H": 1.08, "C–O": 1.22, "O–N": 1.22, "C–C": 1.38, "C–Br": 1.9}, "neighbours": {"C1 and C6": "1 O at 1.22 to 1.36 Å and 2 C at 1.40 to 1.51 Å", "C2": "1 H at 1.10 Å, 1 O at 1.44 Å and 2 C at 1.51 and 1.53 Å", "C3 and C9": "1 H at 1.09 to 1.10 Å and 3 C at 1.51 to 1.53 Å", "C4, C5 and C8": "2 H at 1.09 to 1.10 Å (107 to 108° apart) and 2 C at 1.50 to 1.54 Å (C–C–C 111 to 112°)", "C7, C11 and C13": "1 H at 1.08 to 1.09 Å and 2 C at 1.38 to 1.40 Å (C–C–C 119 to 120°)", "C10": "3 C (2 at 1.40 and 1 at 1.51 Å)", "C12": "2 H at 1.09 Å (109° apart), 1 N at 1.51 Å and 1 C at 1.52 Å (N–C–C 111°)", "C14": "2 C at 1.38 and 1.39 Å (121° apart) and 1 Br at 1.90 Å", "H1, H2, H3, H4, H5, H6, H7, H8, H9, H10, H11, H12, H13 and H14": "1 C at 1.08 to 1.10 Å", "O1": "2 C at 1.36 and 1.44 Å (116° apart)", "O2": "1 C at 1.22 Å", "O3 and O4": "1 N at 1.22 Å", "N": "2 O at 1.22 Å (124° apart) and 1 C at 1.51 Å", "Br": "1 C at 1.90 Å"}, "lowest_mixture_of_other_formulas": [{"formula": "C", "share_of_atoms": 0.397}, {"formula": "H2O", "space_group": "R-3", "share_of_atoms": 0.353, "formation_energy_eV_per_atom": -1.067, "structure_is_from": "the Materials Project"}, {"formula": "NH4Br", "space_group": "P-43m", "share_of_atoms": 0.176, "formation_energy_eV_per_atom": -0.6, "structure_is_from": "the Materials Project"}, {"formula": "CH4", "space_group": "I-43m", "share_of_atoms": 0.073, "formation_energy_eV_per_atom": -0.258, "structure_is_from": "the Materials Project"}], "energy_above_that_mixture_meV_per_atom": 328}, "structure": {"cell": {"a": 10.104, "b": 5.307, "c": 12.851, "beta": 101.88}, "sites": [["C", "2a", 0.026, 0, 0.3711], ["C", "2a", 0.0308, 0.666, 0.2374], ["C", "2a", 0.1036, 0.773, 0.3447], ["C", "2a", 0.1167, 0.1077, 0.7655], ["C", "2a", 0.1218, 0.4567, 0.6339], ["C", "2a", 0.1535, 0.9605, 0.1542], ["C", "2a", 0.1598, 0.1037, 0.0642], ["C", "2a", 0.1921, 0.3414, 0.7406], ["C", "2a", 0.2518, 0.828, 0.3437], ["C", "2a", 0.265, 0.942, 0.2386], ["C", "2a", 0.2788, 0.2237, 0.0557], ["C", "2a", 0.3382, 0.5936, 0.3713], ["C", "2a", 0.3857, 0.0585, 0.2281], ["C", "2a", 0.3915, 0.1958, 0.1377], ["H", "2a", 0.0851, 0.4986, 0.2182], ["H", "2a", 0.0698, 0.1224, 0.0021], ["H", "2a", 0.0953, 0.6291, 0.4042], ["H", "2a", 0.1207, 0.9602, 0.707], ["H", "2a", 0.1299, 0.3237, 0.5702], ["H", "2a", 0.1623, 0.0316, 0.8437], ["H", "2a", 0.1692, 0.6331, 0.6181], ["H", "2a", 0.1964, 0.4814, 0.8035], ["H", "2a", 0.2963, 0.2947, 0.7371], ["H", "2a", 0.2841, 0.3378, -0.0132], ["H", "2a", 0.2889, 0.9688, 0.4048], ["H", "2a", 0.2929, 0.4223, 0.333], ["H", "2a", 0.4397, 0.6161, 0.3554], ["H", "2a", 0.4732, 0.0495, 0.2931], ["O", "2a", 0.032, 0.8517, 0.1559], ["O", "2a", 0.0809, 0.2025, 0.3948], ["O", "2a", 0.3654, 0.7161, 0.5506], ["O", "2a", 0.3821, 0.3203, 0.517], ["N", "2a", 0.363, 0.5399, 0.4891], ["Br", "2a", 0.4447, 0.8598, 0.8731]], "relaxed_in": "r²SCAN+rVV10", "before_relaxation": {"source": "a measured one from the Crystallography Open Database", "space_group": "P2_1", "cell": {"a": 10.346, "b": 5.466, "c": 13.245, "beta": 102.85}, "sites": [["C", "2a", 0.0284, 0, 0.3689], ["C", "2a", 0.0335, 0.677, 0.2371], ["C", "2a", 0.1056, 0.7818, 0.3424], ["C", "2a", 0.1112, 0.1202, 0.7656], ["C", "2a", 0.117, 0.4556, 0.6378], ["C", "2a", 0.1531, 0.9664, 0.1574], ["C", "2a", 0.1592, 0.1004, 0.0692], ["C", "2a", 0.184, 0.3416, 0.7415], ["C", "2a", 0.2496, 0.8422, 0.3427], ["C", "2a", 0.2609, 0.9525, 0.2414], ["C", "2a", 0.2758, 0.2149, 0.0612], ["C", "2a", 0.3377, 0.614, 0.3686], ["C", "2a", 0.3783, 0.0714, 0.2297], ["C", "2a", 0.3879, 0.1972, 0.1432], ["H", "2a", 0.0788, 0.529, 0.2215], ["H", "2a", 0.0846, 0.113, 0.0153], ["H", "2a", 0.1055, 0.6556, 0.395], ["H", "2a", 0.116, 0.9928, 0.7156], ["H", "2a", 0.1273, 0.3474, 0.582], ["H", "2a", 0.1535, 0.0595, 0.8337], ["H", "2a", 0.1599, 0.6095, 0.6292], ["H", "2a", 0.1882, 0.4617, 0.796], ["H", "2a", 0.2741, 0.2961, 0.7397], ["H", "2a", 0.2799, 0.3031, 0.002], ["H", "2a", 0.2804, 0.9639, 0.3971], ["H", "2a", 0.2962, 0.4776, 0.3268], ["H", "2a", 0.4227, 0.6446, 0.3515], ["H", "2a", 0.4527, 0.0628, 0.284], ["O", "2a", 0.0333, 0.8583, 0.1587], ["O", "2a", 0.0787, 0.1949, 0.3925], ["O", "2a", 0.3503, 0.7062, 0.5439], ["O", "2a", 0.3896, 0.3361, 0.5041], ["N", "2a", 0.359, 0.5484, 0.4812], ["Br", "2a", 0.4565, 0.8569, 0.8655]]}}, "measured": ["Measured at an unlisted temperature: a = 10.346 Å, b = 5.466 Å, c = 13.245 Å and β = 102.85° (Wu et al., Acta Crystallographica E, 2013; COD 2237827). The relaxed volume is 7.7% smaller. In the measured cell, the relaxed fractional coordinates put every atom but H within 0.22 Å of its measured place, and every H within 0.31 Å. A measured place of H is often rough, above all where it was found with X-rays, which hardly see H and put it too near the atom that it is bonded to."], "notes_on_the_results": {"notes": ["Its volume ends 8% smaller than in the measured structure from which it began. The calculation leaves out thermal and zero-point expansion.", "The strongest bonds, judged by their lengths, form separate C₁₄H₁₄O₄NBr groups, and the shortest contact between those is H–H at 2.19 Å. Between atoms other than H it is O–O at 2.91 Å.", "No moments survive from a start with parallel spins.", "The band gap is direct, at Γ. The valence bands are as high at a point near k = (0, 0.29, 0.42), to within 0.01 eV. Here k is in the reciprocal axes of the conventional cell."]}, "run_times": {"relaxation_and_ground_state": ["The learned potential PET-MAD, first guess at the structure, which DFT may not use (68 atoms): 1.7 min on 4 vCPUs (AMD EPYC).", "r²SCAN+rVV10 single point, 2 runs (68 atoms, spin-polarised): 17 s (12 k-points) and 19 s (18 k-points) on 16 vCPUs (AMD EPYC).", "r²SCAN+rVV10 relaxation, 7 runs (68 atoms): from 13 s (12 k-points, 6 steps) to 57 s (12 k-points, 15 steps) on 16 vCPUs, summing to 3.0 min.", "r²SCAN+rVV10 single point with band energies, 2 runs (68 atoms, 18 k-points): 41 s (bands at 27 k-points) and 42 s (bands at 47 k-points) on 16 vCPUs (Intel Xeon).", "Together these used 86 vCPU-minutes."]}}